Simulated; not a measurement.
{"formula": "SrAg6F8", "space_group": "R-3", "property": "spin–orbit splittings at the band edges", "method": {"name": "r²SCAN with spin–orbit coupling", "program": "dft", "known_error": "In our tests on 11 semiconductors with no atom heavier than tellurium, r²SCAN's split-off energies were typically 5% under the measured ones (in Carrier and Wei, arXiv:cond-mat/0403409), while its gaps are usually too narrow, and its spin splittings have had only one test against measurement (Sakano et al., arXiv:1205.3005)."}, "notes": ["The bands, and so the gap, were made self-consistent with spin–orbit coupling, with no atom moved.", "The crystal has an inversion, which with time reversal keeps every level twofold, so no band's spins are split.", "Coordinates of k are in the reciprocal axes of the conventional cell.", "The remaining notes are on the crystal's structure and ground state.", "r²SCAN puts Cu's and Ag's filled d levels too high, so such a compound's gap is typically 1 to 2 eV too narrow, and can close."], "values": {"r²SCAN_gap_without_the_coupling_eV": 1.19, "r²SCAN_gap_with_the_coupling_eV": 1.12, "valence_top_at": "zone-boundary point k = (0, 1, 0.5)", "conduction_bottom_at": "Γ", "valence_spin_splitting_meV": 0, "valence_spin_splitting_coefficient_α_eV_Å": 0, "conduction_spin_splitting_meV": 0, "conduction_spin_splitting_coefficient_α_eV_Å": 0}, "structure": {"cell": {"a": 9.522, "c": 8.954}, "sites": [["Ag", "18f", 0.0041, 0.2192, 0.3805], ["Sr", "3a", 0, 0, 0], ["F", "6c", 0, 0, 0.2815], ["F", "18f", 0.0446, 0.7811, 0.101]], "relaxed_in": "r²SCAN", "starting_structure": "a calculated one from the Alexandria database"}, "ground_state": {"method": "r²SCAN", "program": "dft", "energy_above_hull_meV_per_atom": 58, "magnetic_order": "none"}, "notes_on_the_results": {"notes": ["Without the coupling, neither edge is a threefold level that lies clear of the other bands, so no split-off energy is given."]}, "run_times": {"this_property": ["r²SCAN+SOC single point with band energies (15 atoms, 54 k-points, with a search for the band edges over many further k-points): 17 s on 16 vCPUs (AMD EPYC)."]}}